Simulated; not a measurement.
{"formula": "PbCdIn2Cl6", "space_group": "P4mm", "property": "spin–orbit splittings at the band edges", "method": {"name": "r²SCAN with spin–orbit coupling", "program": "dft", "known_error": "In our tests on 11 semiconductors with no atom heavier than tellurium, r²SCAN's split-off energies were typically 5% under the measured ones (in Carrier and Wei, arXiv:cond-mat/0403409), while its gaps are usually too narrow, and its spin splittings have had only one test against measurement (Sakano et al., arXiv:1205.3005)."}, "notes": ["The bands, and so the gap, were made self-consistent with spin–orbit coupling, with no atom moved.", "The ground state's gap with the coupling is from another run, whose band edges were sought in another way.", "Coordinates of k are in the reciprocal axes of the conventional cell.", "The remaining notes are on the crystal's structure and ground state.", "Without spin–orbit coupling, the gap in r²SCAN+rVV10 of a halide of Tl or Pb is typically about 10% too narrow.", "With spin–orbit coupling a gap in r²SCAN+rVV10 is usually too narrow, so it needn't be nearer the real one than the gap without."], "structure": {"cell": {"a": 7.413, "c": 5.686}, "sites": [["Pb", "1a", 0, 0, 0], ["Cd", "1b", 0.5, 0.5, 0.005], ["In", "2c", 0.5, 0, 0.5717], ["Cl", "1a", 0, 0, 0.4882], ["Cl", "1b", 0.5, 0.5, 0.4371], ["Cl", "4d", 0.2623, 0.2623, 0.8876]], "relaxed_in": "r²SCAN+rVV10", "starting_structure": "a calculated one from the Alexandria database"}, "values": {"r²SCAN_gap_without_the_coupling_eV": 3.19, "r²SCAN_gap_with_the_coupling_eV": 2.7, "valence_top_at": "A", "conduction_bottom_at": "near k = (0.12, 0, 0.5)", "valence_spin_splitting_meV": 0, "valence_spin_splitting_coefficient_α_eV_Å": 0.06, "conduction_spin_splitting_meV": 93, "conduction_spin_splitting_coefficient_α_eV_Å": 0.45}, "ground_state": {"method": "r²SCAN+rVV10", "program": "dft", "energy_above_hull_meV_per_atom": 93, "magnetic_order": "none"}, "notes_on_the_results": {"notes": ["Without the coupling, neither edge is a threefold level that lies clear of the other bands, so no split-off energy is given.", "Spins at the valence edge: the band's two branches lie within 1 meV of each other. Near A they part by 2αk, with a linear coefficient α of 0.06 eV Å across [0 0 1] and next to nothing along it. The spins circle round the point at right angles to k, in Rashba's pattern. Their component along any one axis makes up at most 50% of their squared length, with each direction of k weighted by its splitting squared. Rashba's pattern makes up 100% of the spins' squared length, with the same weights.", "Spins at the conduction edge: the band's two branches lie 93 meV apart. The edge lies 0.106 Å⁻¹ from Z, where time reversal makes them meet, and 24 meV lower than the band there. Near Z they part by 2αk, with a linear coefficient α of 0.45 eV Å across [0 0 1] and next to nothing along it. The spins circle round the point at right angles to k, in Rashba's pattern. Their component along any one axis makes up at most 50% of their squared length, with each direction of k weighted by its splitting squared. Rashba's pattern makes up 100% of the spins' squared length, with the same weights."]}, "run_times": {"this_property": ["r²SCAN single point, 2 runs (10 atoms): 9 s (36 k-points) and 24 s (175 k-points) on 4 vCPUs (Intel Xeon).", "r²SCAN single point with band energies, 3 runs (10 atoms, 36 k-points): from 13 s (bands at 20 k-points) to 25 s (bands at 40 k-points) on 4 vCPUs (Intel Xeon), summing to 61 s.", "r²SCAN+SOC single point with band energies (10 atoms, 36 k-points, with a search for the band edges over many further k-points): 30 s on 16 vCPUs (Intel Xeon).", "Together these used 14 vCPU-minutes."]}}